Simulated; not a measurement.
{"property": "how strain changes a hop's barrier", "host": "zinc-blende CdTe", "formula": "CdTe", "defect": "an interstitial N", "symbol": "N_i", "method": "Plane-wave PAW DFT, in a supercell of 256 sites with one k-point away from Γ, Gaussian smearing of 0.01 eV and no symmetry, at 0 K and without vibrations, dispersion or spin–orbit coupling. The starts are the lowest form and the highest saddle of the lowest path for long-range travel that a search with elastic bands had found in r²SCAN, without strain and with an older build. r²SCAN relaxed the atoms to 0.005 eV/Å without strain, and to 0.01 at each strain of the series. The saddle, to twice those forces, came from a minimum-mode search that tested its curvature and order once but not its ends, and was mostly followed by relaxations across that mode and our own Newton steps along it. HSE06 and PBEsol each moved the atoms again, without strain. Each method has its own lattice and elastic constants, and its cutoff's middle is 570 eV in r²SCAN, 510 eV in HSE06 and 510 eV in PBEsol. Each relaxed cell was searched for lower electronic states, with an open shell's net spin held. A strained one starts from the unstrained structure and magnetic order, so another form may come lower under strain. Dipoles come from the stress less the perfect supercell's, averaged over the defect's own symmetry. Charged formation energies have Kumagai and Oba's correction, with r²SCAN's static permittivity and its slope in the strain. Their dipoles take the band edge's own slope, in place of the program's estimated offset. A barrier is a plain difference of energies.", "known_error": "This kind missed its check against measurements. The main methods missed five measured migration volumes, all small, by 93% of their mean size on average. Only one was in a host with a gap, germanium, where r²SCAN has the right sign but over twice the size. No saddle's anisotropy was checked. A migration volume can depend on the supercell's size, mostly in oxides and Ge. In r²SCAN a larger supercell changed 13 of 77 migration volumes by over 10% and 0.5 Å³, with a median of 19% among those. Ten of them were among the 32 in oxides, and two among the five in Ge.", "definitions": "Strain and stress are positive in tension. The conventional cell's a lies along x and its b in the plane of x and y, and tensors are listed as xx, yy, zz, yz, xz and xy. The elastic dipole is minus the formation energy's slope in the strain, with the atoms' chemical potentials fixed. The relaxation volume is that energy's slope in the pressure, where 1 Å³ is 6.24 meV/GPa. It's the crystal's change of volume at a fixed number of sites. An atom's listed neighbours are only its nearest, and may leave out bonds that are over about a tenth longer. A charged defect's values depend on where its electrons go, and have the Fermi level tied to the valence band's top unless they name the conduction band. Where a strain splits either edge, dipoles and slopes take its mean. The barrier is the saddle's energy over the lowest form's, which needn't lie beside it, and leaves out the defect's formation. The migration dipole is the saddle's less the mean over the lowest form's orientations, and a positive migration volume means that pressure raises the barrier. Under biaxial strain the crystal is a film on the named plane with a free face, and under uniaxial stress a bar along the named direction with free sides, both by linear elasticity. Slopes are for the printed orientation under each equivalent plane or direction. The series takes at each sign the one that lowers the energy most, as if the defect could turn, and does so for the form and the saddle separately, so it gives the easiest copy of this hop, which needn't be enough for long-range travel. The barrier's slopes hold only while a strain splits the lowest form's orientations by less than kT.", "notes": ["Another form lay within 0.15 eV of the lowest, and could fall below it under strain.", "This charge needn't be the stable one at a given Fermi level."], "host_crystal": {"space_group": "F-43m", "a_b_c_Å": {"r²SCAN": [6.557, 6.557, 6.557], "HSE06": [6.564, 6.564, 6.564], "PBEsol": [6.49, 6.49, 6.49]}, "volume_per_atom_Å3": {"r²SCAN": 35.25, "HSE06": 35.35, "PBEsol": 34.17}, "bulk_modulus_GPa": {"r²SCAN": 40, "HSE06": 40, "PBEsol": 41}, "elastic_constants_in_r²SCAN_GPa": {"C11": 52, "C12": 35, "C44": 20}, "band_gap_eV": {"r²SCAN": 1.17, "HSE06": 1.5, "PBEsol": 0.65}, "gap_under_pressure_meV_per_GPa": {"r²SCAN": 79.6, "HSE06": 86.0, "PBEsol": 70.5}}, "lowest_form": {"charge": 1, "net_spin_μB": 2, "structure_in_r²SCAN": {"point_group_within_0.04_Å": "mm2", "in_words": "One N has 1 Te at 1.94 Å and 2 Cd at 2.30 Å, and lies 1.12 Å from a site of Te, which in the perfect crystal has 4 neighbours at a mean 2.84 Å. One Te has 1 N at 1.94 Å and 2 Cd at 3.04 Å, and lies 0.83 Å from a site of Te, which in the perfect crystal has 4 neighbours at a mean 2.84 Å. The host's other largest moves are Cd by 0.60 Å, Cd by 0.60 Å, Cd by 0.31 Å and Cd by 0.31 Å. The largest moments, in μB, are 0.82 on N and 0.69 on Te.", "nearest_atoms_Å": ["Te 0.00 0.97 0.00", "N 0.00 -0.97 0.00", "Cd -1.53 -1.76 1.52", "Cd 1.53 -1.76 -1.53", "Cd 1.99 2.13 1.99", "Cd -1.99 2.13 -1.99"]}, "Bader_charges_and_volumes_in_r²SCAN": "N -1.05 e and 19.5 Å³; Te +0.43 e and 40.2 Å³; the perfect host's Cd +0.62 e and 24.9 Å³; the perfect host's Te -0.62 e and 45.6 Å³", "elastic_dipole_eV": {"r²SCAN": [3.8, 6.2, 3.8, 0.0, 2.8, 0.0], "HSE06": [4.0, 6.5, 4.0, 0.0, 3.0, 0.0], "PBEsol": [3.4, 5.8, 3.4, 0.0, 2.7, 0.0]}, "relaxation_volume_Å3": {"r²SCAN": 18.5, "HSE06": 19.7, "PBEsol": 16.1}, "relaxation_volume_with_the_Fermi_level_at_the_conduction_band_Å3": {"r²SCAN": 31.2, "HSE06": 33.5, "PBEsol": 27.4}}, "saddle": {"charge": 1, "net_spin_μB": 2, "structure_in_r²SCAN": {"point_group_within_0.04_Å": "mm2", "in_words": "One N has 1 Cd at 2.17 Å and 2 Te at 2.21 Å, and lies 1.20 Å from a site of Cd, which in the perfect crystal has 4 neighbours at a mean 2.84 Å. One Cd has 1 N at 2.17 Å and 2 Te at 2.71 Å, and lies 0.98 Å from a site of Cd, which in the perfect crystal has 4 neighbours at a mean 2.84 Å. The host's other largest moves are Te by 0.36 Å and Te by 0.36 Å. The largest moments, in μB, are 0.84 on N, 0.32 on Te and 0.32 on Te.", "nearest_atoms_Å": ["Cd 0.00 0.00 -1.09", "N 0.00 0.00 1.09", "Te 1.49 -1.49 1.73", "Te -1.49 1.49 1.73", "Te -1.80 -1.80 -2.02", "Te 1.80 1.80 -2.03"]}, "Bader_charges_and_volumes_in_r²SCAN": "N -0.90 e and 17.9 Å³; Cd +0.71 e and 25.8 Å³", "elastic_dipole_eV": {"r²SCAN": [3.4, 3.4, 7.9, 0.0, 0.0, 2.0], "HSE06": [3.5, 3.5, 8.2, 0.0, 0.0, 2.2], "PBEsol": [3.1, 3.1, 7.7, 0.0, 0.0, 1.4]}, "relaxation_volume_Å3": {"r²SCAN": 19.6, "HSE06": 20.6, "PBEsol": 17.9}, "relaxation_volume_with_the_Fermi_level_at_the_conduction_band_Å3": {"r²SCAN": 32.4, "HSE06": 34.4, "PBEsol": 29.2}}, "hop": {"largest_moves_between_its_ends": "N by (-1.8, 1.8, 0.0) Å and Cd by (0.6, -0.6, 0.0) Å", "barrier_eV": {"r²SCAN": 0.91, "HSE06": 0.9, "PBEsol": 0.72}, "migration_dipole_eV": {"r²SCAN": [-1.2, -1.2, 3.3, 0.0, 0.0, 2.0], "HSE06": [-1.4, -1.4, 3.4, 0.0, 0.0, 2.2], "PBEsol": [-1.1, -1.1, 3.5, 0.0, 0.0, 1.4]}, "migration_volume_Å3": {"r²SCAN": 1.1, "HSE06": 0.9, "PBEsol": 1.8}, "slopes_of_the_barrier": {"meV_per_%_of_biaxial_strain": {"(0 0 1)": {"r²SCAN": 68, "HSE06": 71, "PBEsol": 70}, "(0 1 0), (1 0 0)": {"r²SCAN": -37, "HSE06": -38, "PBEsol": -39}}, "meV_per_%_of_strain_under_uniaxial_stress": {"[1 1 0]": {"r²SCAN": 14, "HSE06": 13, "PBEsol": 20}, "[1 -1 0]": {"r²SCAN": 54, "HSE06": 58, "PBEsol": 49}, "[1 0 -1], [0 1 1], [0 1 -1], [1 0 1]": {"r²SCAN": -18, "HSE06": -19, "PBEsol": -20}}}, "classical_rates_with_an_assumed_prefactor_of_1e13_per_s": {"at_400_°C": {"log10_of_hops_per_s": {"r²SCAN": 6.2, "HSE06": 6.2, "PBEsol": 7.6}, "factor_at_1_GPa_of_pressure": {"r²SCAN": 0.88, "HSE06": 0.91, "PBEsol": 0.83}, "range_of_the_methods_in_decades": 1.4}}}, "agreement_of_the_methods": "Each of the defect's volumes and slopes has 3 methods. Of the 10 that aren't close to zero, they agree on every sign, and their range is a median 15% of the largest size.", "series_in_r²SCAN": {"hydrostatic_pressure": {"volume_change_%": [-1.5, 0.0, 1.5], "pressure_GPa": [0.63, 0.0, -0.58], "lowest_form": {"mean_distance_from_N_to_its_1_nearest_Te_Å": [1.94, 1.942, 1.943]}, "saddle": {"mean_distance_from_N_to_its_1_nearest_Cd_Å": [2.17, 2.173, 2.176]}, "barrier_eV": [0.914, 0.91, 0.906]}, "biaxial_strain_on_(0 0 1)_unless_another_is_named": {"strain_%": [-2.0, -1.0, 0.0, 1.0, 2.0], "stress_GPa": [-0.84, -0.41, 0.0, 0.38, 0.75], "volume_change_per_unit_strain": 0.65, "lowest_form": {"plane": ["(0 1 0)", "(0 1 0)", null, "(0 0 1)", "(0 0 1)"], "mean_distance_from_N_to_its_1_nearest_Te_Å": [1.936, 1.939, 1.942, 1.942, 1.941]}, "saddle": {"plane": ["(0 0 1)", "(0 0 1)", null, "(0 1 0)", "(0 1 0)"], "mean_distance_from_N_to_its_1_nearest_Cd_Å": [2.171, 2.172, 2.173, 2.175, 2.177]}, "barrier_eV": [0.853, 0.881, 0.91, 0.891, 0.872]}, "uniaxial_stress_along_[1 1 0]_unless_another_is_named": {"strain_%": [-1.0, 0.0, 1.0], "stress_GPa": [-0.4, 0.0, 0.39], "volume_change_per_unit_strain": 0.33, "lowest_form": {"direction": ["[1 0 -1]", null, "[1 1 0]"], "mean_distance_from_N_to_its_1_nearest_Te_Å": [1.94, 1.942, 1.942]}, "saddle": {"direction": ["[1 -1 0]", null, "[1 0 -1]"], "mean_distance_from_N_to_its_1_nearest_Cd_Å": [2.174, 2.173, 2.173]}, "barrier_eV": [0.902, 0.91, 0.9]}}, "run_times": ["r²SCAN relaxation and search for lower states of the perfect supercell, in the DFT code (256 atoms): 602 s on 32 vCPUs (AMD EPYC).", "r²SCAN relaxation and search for lower states, in the DFT code (257 atoms): 3,001 s on 32 vCPUs (AMD EPYC 9755).", "r²SCAN relaxations and searches for lower states under strain of the perfect supercell, in the DFT code, 6 runs (256 atoms): 1,583 to 3,331 s each on 32 vCPUs (AMD EPYC, AMD EPYC 9755, Intel Xeon).", "r²SCAN relaxations and searches for lower states under strain, in the DFT code, in which at least one calculation stopped for want of memory (257 atoms): 2,934 s on 32 vCPUs (Intel Xeon Platinum 8259CL).", "r²SCAN relaxations and searches for lower states under strain, in the DFT code (257 atoms): 7,464 s on 32 vCPUs (AMD EPYC).", "r²SCAN saddle search and search for lower states, in the DFT code (257 atoms): 10,174 s on 32 vCPUs (Intel Xeon 6975P-C).", "r²SCAN saddle searches and searches for lower states under strain, in the DFT code, in which at least one calculation stopped for want of memory (257 atoms): 1,884 s on 32 vCPUs (AMD EPYC 9755).", "r²SCAN saddle searches and searches for lower states under strain, in the DFT code (257 atoms): 6,752 s on 32 vCPUs (AMD EPYC).", "HSE06 relaxation and search for lower states of the perfect supercell, in the DFT code (256 atoms): 231 s on one H200.", "HSE06 relaxation and search for lower states, in the DFT code (257 atoms): 355 s on one H100.", "HSE06 saddle search and search for lower states, in the DFT code (257 atoms): 273 s on one H100.", "PBEsol relaxation and search for lower states of the perfect supercell, in the DFT code (256 atoms): 862 s on 32 vCPUs (Intel Xeon).", "PBEsol relaxation and search for lower states, in the DFT code (257 atoms): 1,662 s on 32 vCPUs (Intel Xeon 6975P-C).", "PBEsol saddle search and search for lower states, in the DFT code (257 atoms): 1,369 s on 32 vCPUs (AMD EPYC 9755)."]}